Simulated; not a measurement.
{"formula": "Ba2YInTe5", "space_group": "Cmc2_1", "property": "a U for most anions' p and metals' d shells, and the gap", "method": {"name": "ACBN0, starting from the crystal as relaxed in r²SCAN+rVV10", "program": "Octopus 16.4; Quantum ESPRESSO 7.5", "run_in": "PBEsol+U by ACBN0", "as_run": ["Octopus calculated a U, less its J, for each shell below, from its own orbitals and occupations by ACBN0, self-consistently in PBEsol, without spin or spin–orbit coupling and with no atom moved."], "by_quantity": ["band gap: PBEsol with ACBN0's U's"], "in_general": "ACBN0 gives most anions' p shells and most metals' filled or filling d shells a U, from their Hartree–Fock energy, self-consistently in PBEsol without spin–orbit coupling. Its orbitals aren't orthogonalised, which can change gaps by 1 eV. A magnet starts from its ground state's order, and its orbitals' states aren't searched. On 67 crystals, four magnetic, our tests missed measured gaps by 0.5 eV on average, and by up to 2.4. Octopus calculates the U's and the bands, and Quantum ESPRESSO checks the gap with the same U's. Our own scripts read the gaps from them."}, "notes": ["Octopus calculated a U, less its J, for each shell below, from its own orbitals and occupations by ACBN0, self-consistently in PBEsol, without spin or spin–orbit coupling and with no atom moved.", "The band edges were sought on the k-mesh, and at the ground state's own edges and nearest valleys."], "values": {"band_gap_by_ACBN0_in_eV": 1.24, "mean_U_of_the_most_electronegative_anion's_p_shell_by_ACBN0_in_eV": 3.8}, "structure": {"cell": {"a": 4.545, "b": 20.228, "c": 14.189}, "sites": [["Ba", "4a", 0, 0.1191, 0], ["Ba", "4a", 0, 0.1304, 0.3663], ["Y", "4a", 0, 0.2088, 0.6642], ["In", "4a", 0, 0.444, 0.249], ["Te", "4a", 0, 0.049, 0.6316], ["Te", "4a", 0, 0.2922, 0.0207], ["Te", "4a", 0, 0.3097, 0.3174], ["Te", "4a", 0, 0.3563, 0.681], ["Te", "4a", 0, 0.4956, 0.921]], "relaxed_in": "r²SCAN+rVV10", "starting_structure": "a measured one from the Crystallography Open Database"}, "notes_on_the_results": {"notes": ["Hubbard U: In 4d 15.88, Y 4d 0.09, Te1 5p 4.20, Te2 5p 3.65, Te3 5p 4.12, Te4 5p 3.29 and Te5 5p 3.61 eV. No other shell gets one. A state counts towards a U by its share on that shell, so the U is smaller, often by half, where the shell's band mixes with another.", "Band gap: those U's give 1.24 eV (Quantum ESPRESSO, which checks it, gives 1.25 eV). It is direct. In plain PBEsol, on the same structure, the gap is 0.67 eV."]}, "run_times": {"this_calculation": ["Octopus, PBEsol ACBN0 self-consistent DFT+U ground state with a second run without U (18 atoms, 16 k-points, 28×62×84 real-space grid): 2.4 h on 32 vCPUs (Intel Xeon)."]}}